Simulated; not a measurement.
{"formula": "Ga(IO3)3", "space_group": "P6_3", "property": "point defect", "of": {"defect": "Sn on Ga's site"}, "method": {"name": "HSE06 supercell at one k-point, with the atoms held where r²SCAN left them after a search in PBEsol, and corrected for its size", "program": "VASP 6.6.1, with our DFT code for the band gap and the permittivities, and pydefect 0.10.1 for the correction"}, "notes": ["Charges from +1 to −3 were calculated, in a supercell of 78 atoms whose images lie 10.6 Å apart. There, at one mean-value k-point, away from Γ, VASP relaxed 18 defect structures with PBEsol, and then, with r²SCAN, the best at each charge that the defect held. A relaxation stops, often at its first step in the second functional, once it is predicted to gain under 4 meV more in the first or 8 meV in the second, and that gain is counted. One that runs out of steps may have up to 50 meV left. The size correction (after Kumagai and Oba) uses a static permittivity of 6.7 to 8.8 by axis.", "Only the nearest neighbours are listed, so longer bonds may be left out.", "The remaining notes are on the crystal's structure and ground state.", "The gap in r²SCAN is typically 20 to 30% too narrow, by our tests."], "caution": "Some of these results are doubtful; see the notes after them.", "values": {"host_band_gap_eV": 4.91, "stable_charges": null, "transition_levels": [{"charges": "+1/-1", "above_valence_band_eV": null, "below_conduction_band_eV": null}, {"charges": "-1/-3", "above_valence_band_eV": null, "below_conduction_band_eV": null}]}, "structure": {"cell": {"a": 9.128, "c": 5.308}, "sites": [["Ga", "2b", "1/3", "2/3", 0], ["I", "6c", 0.0226, 0.3364, 0.642], ["O", "6c", 0.0482, 0.2207, 0.8928], ["O", "6c", 0.127, 0.5498, 0.7894], ["O", "6c", 0.1915, 0.7128, 0.2283]], "relaxed_in": "r²SCAN", "starting_structure": "a measured one from the Crystallography Open Database"}, "ground_state": {"method": "r²SCAN", "program": "our DFT code", "energy_above_hull_meV_per_atom": 0, "magnetic_order": "none"}, "notes_on_the_results": {"notes": ["VASP then ran HSE06 on five of the defect's structures and on the perfect cell, with the atoms held. Those are the states that were stable in r²SCAN or might become so, and the hybrid hasn't tested any other charge. The valence-band top is the perfect cell's highest level, moved by r²SCAN's step from its k-point to the true top, and the gap of 4.9 eV is HSE06's by our DFT code. These values leave out spin–orbit coupling, which narrows the ground state's gap by 0.06 eV.", "The study in r²SCAN has these doubts. At a charge of −1, but for the move of the conduction-band bottom to HSE06's, electrons are bound hardly more deeply than in the perfect crystal, if at all, and may lie on the host. So that charge isn't counted. At a charge of −3, but for the move of the conduction-band bottom to HSE06's, electrons are bound hardly more deeply than in the perfect crystal, if at all, and may lie on the host. So that charge isn't counted. Whether a charge more negative than +1 is stable isn't known, since that turns on an energy that this method can't give. The hybrid ran only on its structures, so a level beside a charge of −1 and −3 isn't settled here either.", "As the Fermi level rises through the gap, the defect's charge seems to go from +1 to −1, then −3. (+1/−1) isn't settled, and came out 3.57 eV above the valence-band top and 1.33 eV below the conduction-band bottom. It takes more than one electron at once (negative U), and there the charge 0 lies 0.45 eV higher. (−1/−3) isn't settled, and came out 4.10 eV above the valence-band top and 0.81 eV below the conduction-band bottom. It takes more than one electron at once (negative U), and there the charge −2 lies 0.53 eV higher.", "Counting from the valence-band top, the study from r²SCAN's energies, in the same gap, has (+1/−1) at 3.55 eV; (−1/−3) at 4.10 eV. Not all of that study's levels are settled.", "At a charge of +1, it has 6 O at 2.06 Å, where Ga had 6 O at 1.97 Å. At a charge of −1, it has 6 O at 2.03 to 2.10 Å, where Ga had 6 O at 1.97 Å, and one I atom has moved 1.0 Å off its site. At a charge of −3, it has 6 O at 2.05 to 2.10 Å, where Ga had 6 O at 1.97 Å, and 2 O atoms have moved 0.9 Å off their sites.", "At a charge of −1, HSE06 leaves a force of 1.0 eV/Å, net of any in the perfect cell, on an atom, so that state might gain up to some tenths of an eV by relaxing.", "HSE06 often makes so wide a gap too narrow, by a few tenths of an eV or, in the widest, by over 2 eV, so levels may lie further from one edge or both than is given, and one just inside the true gap may be missed."], "on_the_method": {"known_error": "Twenty donors' levels were 0.13 eV from measured ones on average, but the eight deeper than 0.1 eV were 0.3 off and the worst 1.2."}}, "run_times": {"this_property": ["Our DFT code, r²SCAN single point (26 atoms, 45 k-points): 16 s on 4 vCPUs (AMD EPYC).", "Our DFT code, HSE06 single point with band energies (26 atoms, 16 k-points, bands at 2 k-points): 63 s on 16 vCPUs (AMD EPYC).", "Our DFT code, r²SCAN single point with band energies (26 atoms, 96 k-points, bands at 4 k-points): 23 s on 4 vCPUs (AMD EPYC).", "Our DFT code, r²SCAN DFPT Γ-point phonons, permittivity and Born charges with their ground state (26 atoms, 45 k-points, further k-points of its own for the field's response): 76 s on 16 vCPUs (AMD EPYC).", "pydefect, finite-size charge corrections, 23 runs: 2 to 3 s each on 4 vCPUs, summing to 52 s.", "Its runs, timed or not, include those on the perfect crystal, and the semilocal search for the defect's structures."]}}